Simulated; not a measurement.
{"formula": "Y2RhGa6", "space_group": "P-3m1", "property": "relaxed structure and formation energy", "method": {"name": "r²SCAN", "program": "dft", "known_error": "On alloys and other crystals with few anions or none in our tests, it missed measured formation enthalpies by 0.05 eV per atom and volumes by 1.5% on average. Its competing phases and elements may have used any of our builds. Put on one zero, their energies agreed within 0.13 meV per atom in nine of ten, but about one magnetic run in fifty ended in another state."}, "notes": ["A learned potential took the relaxation's first steps, and DFT finished it. No distortion of lower symmetry was looked for, except any that an order of spins or orbitals brings, so the crystal may be unstable against one.", "The hull is built from a list of measured and predicted phases of these elements, in the same method. Most of those were relaxed by a learned potential and then loosely by DFT, which in a few left the potential's cell as it was.", "In our tests the cohesive energies of 22 transition metals missed by 0.4 eV per atom on average, and a compound carries its elements' errors in proportion.", "The states at the Fermi level are averaged over about 0.1 eV.", "The formation energy is relative to hcp Y (ferromagnetic in r²SCAN, unlike the real metal; the moments lower that metal by about 40 meV per Y atom), fcc Rh and α-Ga.", "Our list of phases has no other structure of this formula, so none was compared."], "structure": {"cell": {"a": 5.765, "c": 5.7}, "sites": [["Y", "2d", "1/3", "2/3", 0.1476], ["Rh", "1a", 0, 0, 0], ["Ga", "6i", 0.1752, 0.8248, 0.6791]], "relaxed_in": "r²SCAN", "before_relaxation": {"source": "a calculated one from the Alexandria database", "space_group": "P-3m1", "cell": {"a": 5.828, "c": 5.725}, "sites": [["Y", "2d", "1/3", "2/3", 0.1497], ["Rh", "1a", 0, 0, 0], ["Ga", "6i", 0.1757, 0.8243, 0.6804]]}}, "values": {"formation_energy_eV_per_atom": -0.644, "energy_above_hull_meV_per_atom": 102, "cohesive_energy_eV_per_atom": 4.06, "band_gap_eV": 0.0, "states_at_fermi_level_per_eV_per_atom": 0.62, "unenhanced_sommerfeld_coefficient_mJ_per_K2_per_mol_of_atoms": 1.46, "density_g_per_cm3": 7.07, "volume_Å3_per_atom": 18.23, "magnetic_order": "none", "dimensions_of_bonding": 3, "is_polar": false, "nearest_neighbours_Å": {"Rh–Ga": 2.53, "Y–Ga": 3.05}, "neighbours": {"Y": "12 Ga (6 at 3.05, 3 at 3.10 and 3 at 3.42 Å) and 3 Rh at 3.43 Å", "Rh": "6 Ga at 2.53 Å and 6 Y at 3.43 Å [icosahedron]", "Ga": "1 Rh at 2.53 Å, 6 Ga (2 at 2.69, 2 at 2.73 and 2 at 3.03 Å) and 4 Y (2 at 3.05, 1 at 3.10 and 1 at 3.42 Å)"}, "shortest_distances_of_other_pairs_Å": {"Y–Y": 3.73}, "lowest_mixture_of_other_formulas": [{"formula": "YGa2", "space_group": "P6/mmm", "share_of_atoms": 0.37, "formation_energy_eV_per_atom": -0.773, "structure_is_from": "the Materials Project"}, {"formula": "Y2Rh3Ga9", "space_group": "Cmcm", "share_of_atoms": 0.346, "formation_energy_eV_per_atom": -0.766, "structure_is_from": "the Materials Project"}, {"formula": "Y4Rh3Ga16", "space_group": "P4/mmm", "share_of_atoms": 0.284, "formation_energy_eV_per_atom": -0.686, "structure_is_by_analogy": true}], "energy_above_that_mixture_meV_per_atom": 102}, "notes_on_the_results": {"notes": ["No lower state came from starting with parallel or opposed spins."]}, "run_times": {"relaxation_and_ground_state": ["The learned potential PET-MAD, first guess at the structure, which DFT may not use (9 atoms): 18 s on 4 vCPUs (AMD EPYC).", "r²SCAN single point, 7 runs (9 atoms): from 7 s (180 k-points, light settings) to 16 s (675 k-points) on 4 vCPUs (AMD EPYC), summing to 75 s.", "r²SCAN single point, 3 runs (18 atoms, spin-polarised, light settings): from 8 s to 16 s (both of those: 108 k-points) on 16 vCPUs (AMD EPYC), summing to 36 s.", "r²SCAN relaxation (9 atoms, 336 k-points, 6 steps): 10 s on 16 vCPUs (AMD EPYC).", "r²SCAN single point with band energies (9 atoms, 336 k-points, bands at 162 k-points): 12 s on 16 vCPUs (AMD EPYC).", "Together these used 22 vCPU-minutes."]}}